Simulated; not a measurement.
{"formula": "InAlAs2", "space_group": "I-42d", "property": "point defect", "of": {"defect": "Al on In's site"}, "method": {"name": "r²SCAN+rVV10 supercell at one k-point, searched from several starting structures in PBEsol, corrected for its size, and set against HSE06's band edges", "program": "VASP 6.6.1, with our DFT code for the band edges and the permittivity, and pydefect 0.10.1 for the correction", "known_error": "This sort of defect wasn't checked systematically, but donors' levels deeper than 0.1 eV were 0.4 eV from measured ones on average, and anion vacancies' 0.6 eV; formation energies were 0.5 eV off for Schottky and Frenkel pairs, nearly all in halides, and a like calculation of neutral oxygen vacancies was 0.8 eV off."}, "notes": ["Charges from +2 to −2 were calculated, in a supercell of 48 atoms whose images lie 11.0 Å apart. There, at one mean-value k-point, away from Γ, VASP relaxed 16 defect structures with PBEsol, and then, with r²SCAN+rVV10, the best at each charge that the defect held. A relaxation stops, often at its first step in the second functional, once it is predicted to gain under 4 meV more in the first or 8 meV in the second, and that gain is counted. One that runs out of steps may have up to 50 meV left. The size correction (after Kumagai and Oba) uses a static permittivity of 12.2 to 12.3 by axis.", "An electron that might trap itself beside it wasn't sought. Only the nearest neighbours are listed, so longer bonds may be left out.", "The remaining notes are on the crystal's structure and ground state.", "The gap in r²SCAN+rVV10 is typically 20 to 30% too narrow, by our tests."], "caution": "Some of these results are doubtful; see the notes after them.", "structure": {"cell": {"a": 5.871, "c": 11.689}, "sites": [["In", "4a", 0, 0, 0], ["Al", "4b", 0, 0, 0.5], ["As", "8d", 0.2761, 0.25, 0.125]], "relaxed_in": "r²SCAN+rVV10", "starting_structure": "a calculated one from the Alexandria database"}, "values": {"host_band_gap_eV": 1.64, "stable_charges": [0], "transition_levels": [], "formation_energy_with_fermi_level_at_valence_band_top_eV": {"0": 0.08}, "formation_energy_with_fermi_level_in_mid_gap_eV": 0.08, "growth_for_these_energies": {"favours_the_defect": "most", "chemical_potentials_from_elements_at_0_K_eV": {"Al": -0.49, "In": 0.0}, "in_equilibrium_with": ["solid AlAs from the Materials Project"]}}, "ground_state": {"method": "r²SCAN+rVV10", "program": "our DFT code", "energy_above_hull_meV_per_atom": 0, "magnetic_order": "none"}, "notes_on_the_results": {"notes": ["Aligned by the mean electrostatic potential, HSE06's valence-band top lies 0.19 eV below r²SCAN+rVV10's, and its conduction-band bottom 0.11 eV above r²SCAN+rVV10's, whose gap is 1.34 eV with the supercell's settings. Unless it is said below, a deep level stays put while those edges move, so its depth changes by that edge's shift.", "The defect is neutral at every Fermi level, with no level in the gap.", "At a charge of 0, it has 4 As at 2.48 Å, where In had 4 As at 2.63 Å.", "These numbers aren't settled, and are only for information. With the Fermi level at the valence-band top, the formation energy came out at 2.26 eV at a charge of +2.", "With the Fermi level at the valence-band top, the formation energy is 5.02 eV at a charge of −2. By these runs that charge is never stable, and in a larger cell the defect may not keep it.", "The remaining notes are on the crystal's structure and ground state.", "An estimate puts this formula's other structure higher. It rests on a stored DFT result in our DFT code's r²SCAN, shifted by a fit to the scale of our DFT code's r²SCAN+rVV10. Only the shift depends on a structure that a learned potential relaxed."]}, "run_times": {"this_property": ["Our DFT code, r²SCAN single point, 2 runs (8 atoms): 7 s (75 k-points) and 9 s (200 k-points) on 4 vCPUs (AMD EPYC).", "Our DFT code, r²SCAN single point with band energies, 3 runs (8 atoms): from 5 s (5×5×5 k-mesh, bands at 4 k-points) to 12 s (75 k-points, bands at 49 k-points) on 4 vCPUs (AMD EPYC), summing to 26 s.", "Our DFT code, HSE06 single point with band energies (8 atoms, 75 k-points, bands at 3 k-points): 39 s on 16 vCPUs (AMD EPYC).", "Our DFT code, r²SCAN DFPT Γ-point phonons, permittivity and Born charges with their ground state (8 atoms, 147 k-points, 8×8×8 k-mesh for the density and further k-points of its own for the field's response): 49 s on 16 vCPUs (AMD EPYC).", "pydefect, finite-size charge corrections, 16 runs: 2 s each on 4 vCPUs (Intel Xeon), summing to 32 s.", "Its runs, timed or not, include those on the perfect crystal, and any on an element, but not those behind its hull of competing phases."]}}